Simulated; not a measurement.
{"formula": "LaYSbO2", "space_group": "I4mm", "property": "optical response and colour of a metal", "method": {"name": "r²SCAN", "program": "dft", "known_error": "In our tests on 21 metals, its reflectance near 633 nm missed the measured one by 4 percentage points in the median, but by 19 to 28 in copper, TiN and AuAl₂, and in an earlier test by 38 in VN."}, "notes": ["The spectrum is that of independent particles, without local fields or spin–orbit coupling. The free electrons' damping isn't calculated, but taken as 0.1 eV. The transitions between bands are smeared by 0.1 eV, and their lifetimes, which would smooth peaks and dips, are left out.", "A reflectance is a flat surface's at normal incidence, and the colour is that of its mirror reflection in daylight. They and ε are means over polarisations. The film is free-standing and has that mean ε, and the sunlight is AM1.5G. The sphere is far smaller than the wavelength, and a value for a range is a mean over photon energy. The dip is the lowest clear local minimum from 390 to 750 nm, and its place is only rough.", "r²SCAN misplaces the f levels of La, so the transitions from or to them are unreliable.", "The lowest plasmon is taken as the first energy at which ε₁ rises through zero with an ε₂ under 2, or under 5 if that zero is sharp. The strongest peak of energy loss can lie far higher."], "structure": {"cell": {"a": 3.942, "c": 13.707}, "sites": [["La", "2a", 0, 0, 0], ["Y", "2a", 0, 0, 0.3288], ["Sb", "2a", 0, 0, 0.6688], ["O", "4b", 0, 0.5, 0.4066]], "relaxed_in": "r²SCAN", "starting_structure": "a calculated one from the Open Quantum Materials Database"}, "values": {"unscreened_plasma_energy_of_free_electrons_eV": 4.38, "least_unscreened_plasma_energy_over_polarisations_eV": 0.26, "polarisation_of_plasmon_and_onset": "across c", "lowest_plasmon_eV": 2.14, "interband_onset_eV": null, "width_of_clear_window_above_plasmon_eV": 0.65, "reflectance_percent": {"450 nm": 17, "550 nm": 10, "633 nm": 47, "650 nm": 52}, "permittivity_at_633_nm": {"ε1": 1.6, "ε2": 0.57}, "dip_in_reflectance": {"wavelength_nm": 540, "reflectance_percent": 9}, "interband_ε2": {"0.5 eV": 0.22, "0.75 eV": 0.06, "1 eV": 0.02, "1.25 eV": 0.18, "1.5 eV": 0.43, "2 eV": 0.31, "3 eV": 1.4, "5 eV": 5.5}, "colour_CIELAB": {"L*": 49, "a*": 39, "b*": 4, "C*": 39}, "sunlight_absorbed_by_an_opaque_piece_percent": 52, "daylight_through_a_10_nm_film_percent": 93, "width_of_hyperbolic_range_eV": 1.73, "absorption_of_a_small_sphere_in_water_um2_per_um3": {"400 to 700 nm": 13, "700 to 1350 nm": 20}, "mean_interband_ε2_from_800_to_2500_nm": 0.16}, "ground_state": {"method": "r²SCAN", "program": "dft", "energy_above_hull_meV_per_atom": 44, "magnetic_order": "none"}, "notes_on_the_results": {"notes": ["The free electrons' plasma energy is 4.38 eV (5.4 across c and 0.3 along c). The plasmon is given for light polarised across c, where the crystal conducts best. With the transitions between bands, the lowest plasmon lies at 2.14 eV, where that polarisation's ε₁ rises through zero and ε₂, with the free electrons' part, is 0.72. By axis, the lowest plasmons are: 2.14 eV across c and none under 8 eV (a zero at 6.10 eV is too damped) along c.", "Up to 8 eV, the mean ε₂ of the transitions between bands has local peaks of 0.43 at 1.5 eV, 11 at 3.8 eV and 6.9 at 5.2 eV. For light polarised across c, the ε₂ of the transitions between bands is already over 1 at 0.3 eV, the lowest energy that is looked at, so no onset is given. But it falls under 1 higher up. Counting only energies below 5 eV, it stays there longest from 0.37 eV, and that stretch ends at 2.79 eV. It stays under 1 from the plasmon up to 2.79 eV, which is a clear window of 0.65 eV.", "At 633 nm, by axis, ε is −1.4 + 0.81i across c and 7.6 + 0.09i along c. Depending on the polarisation, it reflects 60% across c and 22% along c, a contrast of 38 points.", "Between 0.5 and 5 eV, a small sphere of it in water absorbs with its most prominent peak at 1.75 eV, where its cross-section for each volume is 123 μm² per μm³ and ε is −3.5 + 1.0i for the polarisation that absorbs most. The sphere's plasmon needs ε₁ near −3.5 and a small ε₂.", "From 0.3 eV, the lowest energy that is looked at, to 2.03 eV the crystal is hyperbolic: ε₁ is negative for one polarisation and positive for another, and in both larger in size than ε₂. The loss matters least at 1.11 eV, where ε is −18 + 2.1i across c and 6.9 + 0.01i along c. Its upper end is set by the negative ε₁, and just beyond it ε is −0.72 + 0.76i across c."]}, "run_times": {"this_property": ["r²SCAN single point with independent-particle optics (5 atoms, 576 k-points, 73 bands, k·p interpolation between the k-points): 56 s on 4 vCPUs (AMD EPYC)."]}}